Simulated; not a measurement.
{"formula": "Zr4RuCu3", "space_group": "P4/mmm", "property": "relaxed structure and formation energy", "method": {"name": "r²SCAN", "program": "dft", "known_error": "On alloys and other crystals with few anions or none in our tests, it missed measured formation enthalpies by 0.05 eV per atom and volumes by 1.5% on average. Its competing phases and elements may have used any of our builds. Put on one zero, their energies agreed within 0.13 meV per atom in nine of ten, but about one magnetic run in fifty ended in another state."}, "notes": ["A learned potential took the relaxation's first steps, and DFT finished it. No distortion of lower symmetry was looked for, except any that an order of spins or orbitals brings, so the crystal may be unstable against one.", "The hull is built from a list of measured and predicted phases of these elements, in the same method. Most of those were relaxed by a learned potential and then loosely by DFT, which in a few left the potential's cell as it was.", "In our tests the cohesive energies of 22 transition metals missed by 0.4 eV per atom on average, and a compound carries its elements' errors in proportion.", "The states at the Fermi level are averaged over about 0.1 eV.", "A label such as Cu1 counts that element's sites, in the structure's order.", "The formation energy is relative to ω-Zr (lower in r²SCAN than its usual form), hcp Ru and fcc Cu.", "Our list of phases has no other structure of this formula, so none was compared."], "structure": {"cell": {"a": 4.598, "c": 6.538}, "sites": [["Zr", "4i", 0, 0.5, 0.2496], ["Ru", "1a", 0, 0, 0], ["Cu", "1b", 0, 0, 0.5], ["Cu", "1c", 0.5, 0.5, 0], ["Cu", "1d", 0.5, 0.5, 0.5]], "relaxed_in": "r²SCAN", "before_relaxation": {"source": "a calculated one from the Alexandria database", "space_group": "P4/mmm", "cell": {"a": 4.629, "c": 6.578}, "sites": [["Zr", "4i", 0, 0.5, 0.249], ["Ru", "1a", 0, 0, 0], ["Cu", "1b", 0, 0, 0.5], ["Cu", "1c", 0.5, 0.5, 0], ["Cu", "1d", 0.5, 0.5, 0.5]]}}, "values": {"formation_energy_eV_per_atom": -0.247, "energy_above_hull_meV_per_atom": 56, "cohesive_energy_eV_per_atom": 5.34, "band_gap_eV": 0.0, "states_at_fermi_level_per_eV_per_atom": 0.94, "unenhanced_sommerfeld_coefficient_mJ_per_K2_per_mol_of_atoms": 2.22, "density_g_per_cm3": 7.89, "volume_Å3_per_atom": 17.28, "magnetic_order": "none", "dimensions_of_bonding": 3, "is_polar": false, "nearest_neighbours_Å": {"Zr–Cu": 2.82, "Zr–Ru": 2.82}, "neighbours": {"Zr": "2 Ru at 2.82 Å, 6 Cu at 2.82 Å and 6 Zr (4 at 3.25, 1 at 3.26 and 1 at 3.27 Å)", "Ru": "8 Zr at 2.82 Å and 6 Cu (4 at 3.25 and 2 at 3.27 Å)", "Cu1": "8 Zr at 2.82 Å, 4 Cu at 3.25 Å and 2 Ru at 3.27 Å", "Cu2": "8 Zr at 2.82 Å, 4 Ru at 3.25 Å and 2 Cu at 3.27 Å", "Cu3": "8 Zr at 2.82 Å and 6 Cu (4 at 3.25 and 2 at 3.27 Å)"}, "lowest_mixture_of_other_formulas": [{"formula": "Zr7Cu10", "space_group": "Cmce", "share_of_atoms": 0.49, "formation_energy_eV_per_atom": -0.183, "structure_is_from": "the Materials Project"}, {"formula": "Zr2Cu", "space_group": "I4/mmm", "share_of_atoms": 0.26, "formation_energy_eV_per_atom": -0.128, "structure_is_from": "the Materials Project"}, {"formula": "ZrRu", "space_group": "Pm-3m", "share_of_atoms": 0.25, "formation_energy_eV_per_atom": -0.72, "structure_is_from": "the Materials Project"}], "energy_above_that_mixture_meV_per_atom": 56}, "notes_on_the_results": {"notes": ["Weak moments appear on a coarse mesh of k-points, but not on the finest."]}, "run_times": {"relaxation_and_ground_state": ["The learned potential PET-MAD, first guess at the structure, which DFT may not use (8 atoms): 12 s on 4 vCPUs (AMD EPYC).", "r²SCAN single point, 17 runs: from 9 s (8 atoms, 256 k-points, light settings) to 39 s (8 atoms, 640 k-points, spin-polarised) on 4 vCPUs (AMD EPYC), summing to 6.4 min.", "r²SCAN relaxation, 2 runs (8 atoms, 256 k-points, spin-polarised, 5 steps): 13 to 15 s each on 16 vCPUs (AMD EPYC).", "r²SCAN single point with band energies (8 atoms, 288 k-points, bands at 157 k-points): 16 s on 4 vCPUs (AMD EPYC).", "Together these used 35 vCPU-minutes."]}}